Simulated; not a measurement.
{"formula": "NaSrBiCl6", "space_group": "P-31c", "property": "band gap", "method": {"name": "HSE06, without phonons or spin–orbit coupling, but for the values that name the coupling", "program": "dft", "known_error": "In our tests on 56 compounds of Tl, Pb or Bi, HSE06 without spin–orbit coupling missed the measured gap by 0.5 eV on average, and was usually too wide."}, "notes": ["The change that spin–orbit coupling makes to the gap is from HSE06 made self-consistent with it.", "In our tests on 16 gaps under 4 eV, HSE06 with the coupling was 0.2 eV narrower than measured on average, and it can be 1 eV narrower in an ionic crystal.", "Coordinates of k are in the reciprocal axes of the conventional cell."], "structure": {"cell": {"a": 7.156, "c": 11.829}, "sites": [["Na", "2b", 0, 0, 0], ["Sr", "2c", "1/3", "2/3", 0.25], ["Bi", "2d", "2/3", "1/3", 0.25], ["Cl", "12i", 0.0177, 0.3488, 0.6228]], "relaxed_in": "r²SCAN+rVV10", "starting_structure": "a calculated one from the Alexandria database"}, "values": {"band_gap_eV": 5.13, "gap_type": "direct", "valence_top_at": "Γ", "conduction_bottom_at": "Γ", "least_direct_gap_eV": 5.13, "band_gap_with_spin_orbit_eV": 4.0, "least_direct_gap_with_spin_orbit_eV": 4.0}, "ground_state": {"method": "r²SCAN+rVV10", "program": "dft", "energy_above_hull_meV_per_atom": 38, "band_gap_eV": 4.57, "band_gap_with_spin_orbit_eV": 3.45, "magnetic_order": "none"}, "notes_on_the_results": {"notes": ["The valence bands are as high at a point near k = (0, 0, 0.3), to within 0.01 eV."]}, "run_times": {"this_property": ["HSE06 single point with band energies, 2 runs (18 atoms, 12 k-points): 26 s (bands at 2 k-points) and 39 s (bands at 5 k-points) on 16 vCPUs (Intel Xeon).", "HSE06+SOC single point with band energies (18 atoms, 12 k-points, bands at 2 k-points): 2.6 min on 32 vCPUs (Intel Xeon).", "Together these used 1.7 vCPU-hours."]}}